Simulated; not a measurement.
{"formula": "Fe3Ga", "space_group": "Fm-3m", "property": "relaxed structure and ground state", "method": {"name": "PBE", "program": "dft", "in_general": "The crystal is relaxed with density functional theory in a plane-wave PAW code, using PBE, a GGA functional, with spin. DFT starts from a learned potential's guess (PET-MAD or PET-OMat) where that lies near the starting structure, and from the starting structure too where the guess goes far. A few collinear magnetic orders are tried wherever a moment survives, and the relaxation keeps the starting symmetry unless such an order lowers it. All this is at 0 K, for perfectly ordered crystals, without zero-point energy, spin–orbit coupling, a Hubbard U or long-range dispersion forces.", "caveats": ["Fe–Ga crystals of this composition are usually body-centred cubic, and only partly ordered. This is their fully ordered form, in Fm-3m, with the same cubic axes."]}, "structure": {"cell": {"a": 5.758}, "sites": [["Fe", "4a", 0, 0, 0], ["Fe", "8c", 0.25, 0.25, 0.25], ["Ga", "4b", 0.5, 0.5, 0.5]], "relaxed_in": "PBE", "starting_structure": "a calculated one from the Materials Project", "before_relaxation": {"space_group": "Fm-3m", "cell": {"a": 5.783}, "sites": [["Fe", "4a", 0, 0, 0], ["Fe", "8c", 0.25, 0.25, 0.25], ["Ga", "4b", 0.5, 0.5, 0.5]]}}, "values": {"volume_Å3_per_atom": 11.93, "density_g_per_cm3": 8.25, "formation_energy_eV_per_atom": -0.087, "band_gap_eV": 0.0, "magnetic_order": "ferromagnetic", "net_spin_moment_μB_per_formula_unit": 6.17, "largest_atomic_spin_moment_μB": 2.43}, "notes_on_the_results": {"notes": ["Relaxed Fe₃Ga: space group Fm-3m, 4 atoms in the primitive cell, 11.93 Å³ per atom, 8.25 g/cm³", "Neighbours: Fe1 has 8 Fe at 2.49 Å and 6 Ga at 2.88 Å. Fe2 has 10 Fe (4 at 2.49 and 6 at 2.88 Å) and 4 Ga at 2.49 Å. Ga has 14 Fe (8 at 2.49 and 6 at 2.88 Å).", "Formation energy: −0.087 eV per atom, from ferromagnetic bcc Fe (space group Im-3m) and α-Ga (space group Cmce).", "Magnetism: ferromagnetic, with a net moment of 6.17 μB per formula unit (μ₀M = 1.505 T). The moments within atomic spheres, whose radii are about 0.4 of each atom's shortest bond and so grow with it, are Fe1 2.43, Fe2 1.98, Ga −0.07 μB.", "This is the lowest state found from 14 collinear starts. On the structure relaxed from parallel spins, rougher runs with fewer k-points give the states these energies in meV per Fe, by the share of pairs that are opposed: parallel, 0; 1/4 of Fe1–Fe2 at 2.49 Å and half of Fe2–Fe2 at 2.88 Å, +62; 1/4 of Fe1–Fe2 at 2.49 Å and 1/3 of Fe2–Fe2 at 2.88 Å, +70. With each relaxed and with the full k-points, the best other state of this shape lies 59 meV per Fe higher. One opposed order ends in a cell of another shape, which differs from this one by a strain of up to 11%, and lies 44 meV per Fe above this state. That isn't a coupling of the spins, and isn't counted as one. An order that turns over less often, as with two layers up and two down, or unevenly, as with one spin in four, lies closer to parallel spins, at +44 meV per Fe with the full k-points, but isn't counted as the best other state. The list leaves out further states, from +91 up.", "Band gap (PBE): none, so it is a metal. The density of states at the Fermi level, averaged over about 0.1 eV, is 0.86 per eV per atom. Its spin polarisation is 35%, in favour of the minority spin."]}, "run_times": {"this_calculation": ["PBE single point, 15 runs: from 4 s (4 atoms, 9×9×9 k-mesh, light settings) to 21 s (16 atoms, 216 k-points, spin-polarised, light settings) on 4 vCPUs (Intel Xeon), summing to 2.3 min.", "PBE single point (16 atoms, 480 k-points, spin-polarised): 14 s on 16 vCPUs (Intel Xeon).", "PBE relaxation, 2 runs (4 atoms, spin-polarised, 5 steps): 11 s (9×9×9 k-mesh) and 21 s (16×16×16 k-mesh) on 4 vCPUs (Intel Xeon).", "PBE relaxation, 6 runs (spin-polarised): from 5 s (8 atoms, 500 k-points, 8 steps) to 19 s (16 atoms, 210 k-points, 10 steps) on 16 vCPUs (AMD EPYC), summing to 53 s.", "PBE single point, 3 runs (spin-polarised, light settings): from 30 s (4 atoms, 9×9×9 k-mesh) to 92 s (8 atoms, 432 k-points) on 4 vCPUs (Intel Xeon), summing to 2.5 min.", "PBE single point with band energies (4 atoms, 16×16×16 k-mesh, bands at 145 k-points, spin-polarised): 14 s on 4 vCPUs (Intel Xeon).", "Together these used 40 vCPU-minutes."]}}